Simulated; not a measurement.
{"formula": "Ca2NiAsO6", "space_group": "P2_1/m", "property": "electric field gradients and quadrupole couplings", "method": {"name": "r²SCAN+U (U = 2.4 eV on Ni)", "program": "our DFT code", "known_error": "In our tests on 74 crystals, none a known magnet or with a U, 83 quadrupole couplings lay typically 10% from the measured ones, but small ones can be far off, and in four salts with nearly degenerate d orbitals Fe's Mössbauer splittings were mostly 1.6 to 3 times too large."}, "notes": ["The gradients are for atoms at rest. Vzz is the tensor's principal value of largest size. A coupling is the size of eQVzz/h, for the isotope's tabulated quadrupole moment Q (Stone, IAEA, INDC(NDS)-0833, 2021). A site's number counts its element's sites in the structure's order.", "The gradient at Ni is less sure than the known error says. In our repeats of gradients over 0.3 × 10²¹ V/m² that passed our other checks, our DFT code's and VASP's sizes differed by over a quarter at 17 of 48 sites of Ni and 12 of 44 of Ir, against 4% of all others.", "The gradients are those of the magnetic state, whose order, uneven filling of the orbitals or slight distortion can give a site a gradient or an asymmetry that the structure's symmetry forbids. Where it makes a site's atoms differ, the largest is given. An NQR line leaves out the hyperfine field of that order, which would split it.", "The remaining notes are on the crystal's structure and ground state.", "In our tests on oxides, the gap in r²SCAN with a U missed measured ones by 0.5 eV on average, and was about as often too wide as too narrow.", "r²SCAN+U can choose the wrong magnetic order, or give one to a crystal that really has none."], "caution": "Some of these results are doubtful; see the notes after them.", "structure": {"cell": {"a": 5.29, "b": 7.393, "c": 5.397, "beta": 87.91}, "sites": [["Ca", "2e", 0.0108, 0.25, 0.5564], ["Ca", "2e", 0.4919, 0.25, 0.0428], ["Ni", "2a", 0, 0, 0], ["As", "2d", 0.5, 0, 0.5], ["O", "2e", 0.5824, 0.25, 0.4826], ["O", "2e", 0.9258, 0.25, 0.9848], ["O", "4f", 0.2303, 0.0366, 0.3122], ["O", "4f", 0.3052, 0.0393, 0.7842]], "relaxed_in": "r²SCAN+U (U = 2.4 eV on Ni)", "starting_structure": "a calculated one from the Open Quantum Materials Database"}, "values": {"sites": {"Ca1": {"Vzz_1e21_V_per_m2": -2.28, "asymmetry": 0.79, "isotope": "43Ca", "quadrupole_coupling_size_MHz": 2.25, "highest_NQR_line_MHz": 0.45}, "Ca2": {"Vzz_1e21_V_per_m2": 2.0, "asymmetry": 1.0, "isotope": "43Ca", "quadrupole_coupling_size_MHz": 1.97, "highest_NQR_line_MHz": 0.378}, "Ni": {"Vzz_1e21_V_per_m2": -1.08, "asymmetry": 1.0, "isotope": "61Ni", "quadrupole_coupling_size_MHz": 4.21, "highest_NQR_line_MHz": 2.43}, "As": {"Vzz_1e21_V_per_m2": 10.5, "asymmetry": 0.72, "Vzz_axis": "towards a neighbouring O", "isotope": "75As", "quadrupole_coupling_size_MHz": 79.3, "highest_NQR_line_MHz": 43.0}, "O1": {"Vzz_1e21_V_per_m2": 13.9, "asymmetry": 0.2, "isotope": "17O", "quadrupole_coupling_size_MHz": 8.61, "highest_NQR_line_MHz": 2.56}, "O2": {"Vzz_1e21_V_per_m2": 14.3, "asymmetry": 0.55, "isotope": "17O", "quadrupole_coupling_size_MHz": 8.87, "highest_NQR_line_MHz": 2.53}, "O3": {"Vzz_1e21_V_per_m2": 13.4, "asymmetry": 0.06, "isotope": "17O", "quadrupole_coupling_size_MHz": 8.27, "highest_NQR_line_MHz": 2.48}, "O4": {"Vzz_1e21_V_per_m2": 13.8, "asymmetry": 0.2, "isotope": "17O", "quadrupole_coupling_size_MHz": 8.56, "highest_NQR_line_MHz": 2.55}}}, "ground_state": {"method": "r²SCAN+U", "program": "our DFT code", "energy_above_hull_meV_per_atom": 134, "magnetic_order": "antiferromagnetic"}, "notes_on_the_results": {"notes": ["By Löwdin's projections, As's p orbital along the axis of Vzz holds 0.66 electrons, and the two across it 0.67 each on average. These counts move charge from anions to cations, so they compare only between sites with like neighbours, and to about 0.03 electron. In our tests an imbalance of under 0.2 electron followed the gradient poorly.", "Where the asymmetry is near 1, Vzz's sign and axis say little.", "The remaining notes are on the crystal's structure and ground state.", "The electrons with a U may settle in several states, and this is the lowest that a search found in this cell."]}, "run_times": {"this_property": ["Our DFT code, r²SCAN+U single point with electric field gradients (40 atoms, 96 k-points, spin-polarised): 1.8 min on 16 vCPUs (AMD EPYC).", "Our DFT code, r²SCAN+U single point (40 atoms, 96 k-points, spin-polarised): 3.0 min on 16 vCPUs (AMD EPYC).", "Together these used 77 vCPU-minutes."]}}